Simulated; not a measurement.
{"formula": "YbNi4Cd", "space_group": "F-43m", "property": "orbital make-up of the electronic states", "method": {"name": "r²SCAN, with Löwdin's projections of the states", "program": "our DFT code", "known_error": "In our tests on 61 crystals, our DFT code and VASP agreed within 0.05 eV on a centre and 1 point on a share nine times in ten, but another choice of orbitals often changes a share by 10 to 60% of itself, and typically moves a centre by 0.1 eV, or by 0.3 for an early metal's d and 0.7 for a metal's p."}, "notes": ["Our DFT code projects the states on free atoms' orbitals, made orthogonal by Löwdin's method, and our own script averages over energy, so counts and shares are approximate.", "The values leave out spin–orbit coupling.", "The remaining notes are on the crystal's structure and ground state.", "r²SCAN binds trivalent Yb too weakly, by about 0.6 eV for each Yb atom beyond its usual error, and divalent YbCl₂ by 0.4, in our tests against measurement. It also puts Yb's filled 4f levels too high, which narrows the gap of a compound of divalent Yb or closes it.", "r²SCAN can give a metal moments that are too large, or that the real one lacks, and can choose the wrong order."], "values": {"filled_shells": null, "shares_at_the_fermi_level_percent": null}, "structure": {"cell": {"a": 6.938}, "sites": [["Yb", "4a", 0, 0, 0], ["Ni", "16e", 0.6243, 0.6243, 0.6243], ["Cd", "4c", 0.25, 0.25, 0.25]], "relaxed_in": "r²SCAN", "starting_structure": "a calculated one from the Materials Project"}, "ground_state": {"method": "r²SCAN", "program": "our DFT code", "energy_above_hull_meV_per_atom": 0, "magnetic_order": "antiferromagnetic"}, "notes_on_the_results": {"notes": ["A run for this analysis departs from the ground state's: a moment differs by 0.99 μB. So one of the two isn't converged, or they are in different states. For that reason its figures, which follow, don't count as the crystal's values. Filled states per atom, of the shells that this analysis covers, with their centre, and in brackets their mean energies around the 10% and the 90% mark: Yb 5d, 2.9 electrons at −2.92 eV (−6.04 to −0.68); Yb 4f, 13.4 electrons at −1.00 eV (−1.55 to −0.44); Ni 3d, 8.9 electrons at −1.69 eV (−3.14 to −0.48); Cd 4d, 9.9 electrons at −9.03 eV (−9.10 to −8.96). Energies are from the Fermi level, and states are counted down to −12 eV, or −17 for Yb 5d and Cd 4d. A shell may have gaps between its marks, and a little weight in a distant band can pull either one far out. The d shell of Yb is wide enough to take in part of its neighbours' states, so its count can be too high.", "A run for this analysis departs from the ground state's: a moment differs by 0.99 μB. So one of the two isn't converged, or they are in different states. For that reason its figures, which follow, don't count as the crystal's values. States at the Fermi level, per eV and per atom of each element: Yb 5d 0.361, Yb 4f 3.920, Ni 3d 0.872 and Cd 4d 0.009. So the states there are 4% Yb 5d, 47% Yb 4f, 42% Ni 3d and 6% in other orbitals. The d shell of Yb is wide enough to take in part of its neighbours' states, so its share can be too high. All the states, of both spins, per eV and atom: 1.384 at the Fermi level. Below it they average 1.484 over 0.3 eV and 3.297 over 1.5 eV, and above it 0.754 and 0.552. Within 1.5 eV of the Fermi level, and averaged over about 0.1 eV, that density is highest (6.33) at −1.15 eV, and stays above half of that from −1.33 to −0.73 eV. It is lowest (0.48) at +0.70 eV."]}, "run_times": {"this_property": ["Our DFT code, r²SCAN single point with density of states (12 atoms, 9×9×9 k-mesh, 16×16×16 k-mesh for the density of states, spin-polarised): 23 min on 16 vCPUs (AMD EPYC).", "Our DFT code, r²SCAN single point with density of states (12 atoms, 13×13×13 k-mesh, 16×16×16 k-mesh for the density of states, spin-polarised): 28 min on 32 vCPUs (Intel Xeon).", "Our DFT code, r²SCAN single point with density of states, with its SCF unconverged (12 atoms, 13×13×13 k-mesh, 16×16×16 k-mesh for the density of states, spin-polarised): 14 min on 16 vCPUs (AMD EPYC).", "Together these used 25 vCPU-hours."]}}